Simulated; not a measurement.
{"formula": "NaBrO3", "space_group": "P2_13", "property": "the electronic and static permittivities, Born charges and optical vibrations at Γ", "method": {"name": "the dielectric response, starting from the crystal as relaxed in r²SCAN0", "program": "our DFT code", "run_in": "r²SCAN0", "as_run": ["Our DFT code calculated the response to a field and the vibrations at Γ by perturbation theory in r²SCAN0, for the relaxed crystal. The force constants come from a coarser k-mesh than usual, and are corrected by the change that r²SCAN shows between the two."], "by_quantity": ["birefringence: r²SCAN0, of the electrons alone, at long wavelengths; in size", "refractive index: r²SCAN0, of the electrons alone, at long wavelengths"], "in_general": "Perturbation theory gives the electronic permittivity and, except in most magnets, the Born charges. Where it can't take the ground state's functional, another stands in. Harmonic vibrations give the ions' part. Against measurements, r²SCAN's electronic permittivity was typically 5% off (HSE06's 2%), at worst 31% high or 66% low, and the top frequency 3%. Across 120 crystals, r²SCAN's static permittivity was typically 4% off below 20, and 21% above. Our DFT code gives the electrons' response and force constants. A repeat uses VASP. Our own scripts take slopes where runs give only forces or Berry phases, impose symmetry and sum rules, find the modes, and apply Gonze and Lee's formulas."}, "notes": ["Our DFT code calculated the response to a field and the vibrations at Γ by perturbation theory in r²SCAN0, for the relaxed crystal. The force constants come from a coarser k-mesh than usual, and are corrected by the change that r²SCAN shows between the two."], "values": {"electronic_permittivity": 2.49, "static_permittivity": 5.5, "refractive_index": 1.578, "birefringence": 0, "lowest_optical_vibration_at_Γ_in_cm⁻¹": 70, "highest_vibration_at_Γ_without_the_longitudinal_shift_in_cm⁻¹": 888, "highest_vibration_at_Γ_with_the_longitudinal_shift_in_cm⁻¹": 907}, "structure": {"cell": {"a": 6.63}, "sites": [["Na", "4a", 0.0786, 0.0786, 0.0786], ["Br", "4a", 0.4027, 0.4027, 0.4027], ["O", "12b", 0.0035, 0.2142, 0.4044]], "relaxed_in": "r²SCAN0", "starting_structure": "a measured one from the Crystallography Open Database"}, "notes_on_the_results": {"notes": ["Electronic permittivity ε∞, with the ions held: 2.49. Well below the gap and above the vibrations, the mean gives a refractive index of 1.578.", "Born charges in e, as means over directions: Na +1.16, Br +2.54 (principal values +2.01, +2.80 and +2.80), O −1.23 (principal values −1.99, −0.88 and −0.82).", "Static permittivity, with the ions free and the cell held: 5.48. Of the 2.99 that the ions add to the mean, 0.79 comes from the vibration at 162 cm⁻¹ (kinetic energy 57% Na and 38% O), 0.52 from that at 138 cm⁻¹ (64% O and 32% Na) and 0.49 from that at 84 cm⁻¹ (43% Br, 35% O and 21% Na). The polar vibrations' mean frequency, weighted by what each adds and taken over inverse squares, is 143 cm⁻¹.", "Optical vibrations at Γ, without the longitudinal shift, run from 70 to 888 cm⁻¹, and number 57. The lowest one's kinetic energy is 47% Br, 38% O and 15% Na, and the highest one's 86% O and 14% Br. With the field that a long polar wave brings, the highest frequency in any direction is 907 cm⁻¹, and that vibration's kinetic energy is 80% O and 20% Br."]}, "run_times": {"this_calculation": ["Our DFT code, r²SCAN0 DFPT Γ-point phonons with their ground state (20 atoms, 3×3×3 k-mesh): 10 min on 32 vCPUs (Intel Xeon).", "Our DFT code, r²SCAN DFPT Γ-point phonons with their ground state, 2 runs (20 atoms): 59 s (3×3×3 k-mesh) and 65 s (32 k-points) on 16 vCPUs (AMD EPYC).", "Our DFT code, r²SCAN0 single point (20 atoms, 3×3×3 k-mesh): 18 s on 16 vCPUs (AMD EPYC).", "Our DFT code, r²SCAN0 DFPT permittivity and Born charges with their ground state (20 atoms, 3×3×3 k-mesh): 3.1 min on 32 vCPUs (Intel Xeon).", "Together these used 7.6 vCPU-hours."]}}